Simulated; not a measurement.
{"material": "amorphous La₅₃Te₄₇ oxide", "nominal_atomic_percent": {"La": 19.38, "O": 63.44, "Te": 17.18}, "how_its_cells_were_made": "The learned potential PET-MAD-S 1.6 cooled 6 melts of about 101 atoms (starting temperature 3400 to 3800 K) at 75 to 250 K/ps, with its pressure corrected to DFT's, to 45% of their starting temperature, and then to 300 K in a few ps. VASP, in r²SCAN+rVV10 without spin, then relaxed each glass's atoms and volume at 0 K. Springs kept the hot anions from pairing. So fast a quench leaves more disorder than a real glass has, and the composition may really crystallise or unmix.", "cell": "Number 5 of 6. One cell's values scatter about the glass's.", "atoms_in_the_cell": {"La": 18, "O": 61, "Te": 17}, "structure": {"method": "A learned potential's quench, last relaxed in r²SCAN+rVV10 by our DFT code.", "cubic_cell_side_angstrom": 11.773, "positions_angstrom": {"La": [[2.53, 7.93, 5.82], [11.44, 1.31, 1.3], [8.44, 11.69, 2.8], [10.22, 1.58, 9.23], [10.06, 9.58, 11.29], [6.01, 0.9, 9.33], [2.5, 10.69, 11.59], [7.76, 3.43, 3.33], [6.17, 4.84, 9.75], [1.31, 7.82, 9.49], [10.93, 4.82, 11.66], [10.99, 5.89, 4.4], [6.58, 6.77, 6.35], [5.65, 8.72, 3.4], [3.28, 0.09, 3.54], [0.73, 4.67, 7.53], [4.48, 2.99, 0.84], [5.29, 8.89, 9.38]], "O": [[1.36, 11.39, 2.04], [10.59, 8.34, 9.02], [8.62, 1.52, 4.36], [4.32, 9.72, 1.65], [4.66, 7.24, 5.01], [1.18, 6.42, 11.5], [5.45, 2.55, 7.5], [3.73, 1.07, 5.78], [3.08, 9.24, 8.01], [7.7, 5.01, 7.58], [5.52, 10.73, 7.73], [6.29, 4.88, 4.97], [4.09, 0.52, 1.2], [9.0, 1.95, 1.7], [9.44, 3.98, 4.9], [7.77, 9.62, 9.54], [5.33, 2.72, 10.49], [5.06, 10.89, 10.94], [11.03, 5.72, 9.39], [10.2, 10.99, 9.27], [10.09, 2.58, 11.29], [10.76, 6.47, 6.86], [0.92, 3.41, 0.97], [10.8, 11.28, 3.79], [6.8, 9.33, 5.7], [7.78, 2.78, 8.98], [3.34, 8.29, 10.78], [2.69, 3.15, 7.6], [3.97, 5.43, 10.73], [9.94, 3.17, 7.48], [5.86, 11.3, 3.18], [3.31, 0.18, 9.18], [0.19, 3.78, 5.49], [8.82, 4.9, 1.69], [2.62, 2.28, 2.81], [8.13, 0.72, 10.8], [10.79, 8.35, 4.01], [0.66, 9.13, 11.76], [5.81, 7.4, 11.36], [1.92, 6.6, 7.72], [8.14, 9.21, 3.18], [5.75, 6.88, 8.42], [1.6, 10.0, 4.36], [5.7, 6.41, 2.66], [1.21, 10.26, 9.46], [0.45, 3.35, 9.69], [1.17, 0.94, 11.16], [4.3, 10.14, 5.14], [1.31, 6.43, 4.85], [8.59, 7.16, 5.03], [8.41, 5.73, 10.83], [11.22, 2.59, 3.25], [10.51, 7.45, 0.57], [0.87, 1.1, 8.46], [8.14, 0.26, 7.86], [10.08, 11.12, 1.08], [6.56, 1.48, 1.18], [11.76, 5.72, 2.06], [6.32, 4.8, 0.47], [3.14, 4.83, 1.85], [5.41, 3.57, 2.95]], "Te": [[2.16, 10.99, 8.02], [8.06, 3.22, 7.16], [4.02, 2.84, 6.34], [4.06, 6.86, 0.13], [4.78, 5.2, 3.79], [8.06, 2.28, 0.06], [10.62, 2.44, 5.03], [1.65, 3.94, 2.64], [8.84, 10.32, 8.16], [9.15, 8.92, 4.75], [9.79, 6.74, 8.43], [7.66, 6.1, 0.76], [0.55, 7.43, 1.2], [5.62, 11.14, 1.07], [5.82, 10.97, 5.91], [0.24, 10.08, 3.04], [1.86, 2.07, 9.76]]}}, "density": {"method": "The volume that VASP's r²SCAN+rVV10 gave after the learned potential's quench.", "known_error": "It was 4% from the measured density (root mean square) in 45 oxide glasses and dense films.", "g_per_cm3": 5.74}, "thermal_conductivity": {"method": "Calculated by the harmonic theory of Allen and Feldman, in r²SCAN+rVV10 without spin, by our plane-wave PAW DFT code. That relaxed the cell's atoms again at its volume, to 0.003 eV/Å, and found its force constants by perturbation theory, at 500 eV and Γ. They were interpolated to 4×4×4 wavevectors, with the long-ranged forces of the Born charges. A mode's diffusivity sums its couplings to the others by the heat flux, and we gave that sum's delta function a Gaussian's standard deviation of 0.84 meV, which is four spacings of the lower half of the modes. The modes have Bose–Einstein statistics, and the structure is frozen at every temperature. Anharmonicity, the long free paths of sound waves, any electrons' heat and a film's interfaces are left out.", "known_error": "It usually reads low, and it failed its check on films. For about 55 bulk oxide glasses at room temperature, it gave a median 0.8 of the measured value, and 0.65 to 1.1 for eight in ten. About a quarter of those were measured as diffusivities, which we multiplied by our own heat capacities. For 19 oxide and nitride films the median was 0.8 too, but that range was 0.5 to 1.6, and it predicted the changes between one laboratory's films no better than assuming none. In–Zn and In–Ga–Zn oxides read 0.45 to 0.75, and no oxide of Hf or Zr could be checked. Other temperatures are nearly unchecked, and the cold values can be much lower still, as Si₃N₄'s was at 100 K.", "at_300_k_w_per_m_k": 0.545, "along_x_y_and_z_at_300_k_w_per_m_k": [0.505, 0.584, 0.546], "by_temperature_w_per_m_k": {"100 K": 0.338, "150 K": 0.424, "200 K": 0.48, "250 K": 0.519, "300 K": 0.545, "400 K": 0.577, "500 K": 0.594, "600 K": 0.605}}, "dielectric_response": {"method": "Perturbation theory in r²SCAN+rVV10 by our DFT code, on a shifted 2×2×2 mesh, with the ions' part from the harmonic modes at Γ. One soft mode can dominate that part in a cell.", "known_error": "These weren't themselves checked against measurements. In 356 oxide cells both constants were a median 2% above those of a method in VASP, whose static constant erred by about 25% against measured oxides. That one was 1.6 to 1.8 times too high for five of nine films with much La or Zr, and only 0.4 to 0.6 of the four highest measured constants, those of Nb₂O₅, SrTa₂O₆, LaLuO₃ and a bismuth borate.", "electronic_dielectric_constant": 4.13, "static_dielectric_constant": 23.0, "mean_born_charges_e": {"La": 4.19, "O": -2.25, "Te": 3.65}}, "notes_on_the_results": {"remarks": ["1 of the 6 melts showed Bragg peaks at first, and ended amorphous only when cooled again, faster."]}, "run_times": ["r²SCAN+rVV10 relaxation, perturbation theory with a field and Allen–Feldman sums in our DFT code (96 atoms): 823 s on 16 vCPUs (AMD EPYC)."]}